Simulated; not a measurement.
{"formula": "Sc2Pt2Sn", "space_group": "P4/mbm", "property": "Mössbauer parameters", "of": {"nucleus": "119Sn"}, "method": {"name": "r²SCAN", "program": "dft", "known_error": "In our tests its isomer shifts missed 27 measured ones by 0.12 mm/s on average, and its splittings were typically a quarter off, and too large for tin(II)."}, "notes": ["The parameters are for atoms at rest. Velocities are for the γ ray of 23.87 keV. The splitting has the sign of eQVzz, for the excited level's tabulated quadrupole moment Q of −132 mb (Stone, IAEA, INDC(NDS)-0833, 2021).", "The isomer shift is against CaSnO₃ or SnO₂, from the density at the nucleus by a straight line that is fitted to the measured shifts of 27 sites. How well it ranks similar crystals hasn't been tested.", "Spin–orbit coupling is left out, which can move the gradients at and beside Pt and Sn. In our tests it moved some heavy elements' by next to nothing, and Bi's in Bi₂Se₃ by over half."], "structure": {"cell": {"a": 7.56, "c": 3.328}, "sites": [["Sc", "4g", 0.1655, 0.6655, 0], ["Pt", "4h", 0.3686, 0.8686, 0.5], ["Sn", "2b", 0, 0, 0.5]], "relaxed_in": "r²SCAN", "starting_structure": "a calculated one from the Alexandria database"}, "values": {"sites": {"Sn": {"isomer_shift_mm_per_s": 1.76, "quadrupole_splitting_mm_per_s": -0.66, "Vzz_1e21_V_per_m2": 7.98, "asymmetry": 0, "Vzz_axis": "along c"}}}, "ground_state": {"method": "r²SCAN", "program": "dft", "energy_above_hull_meV_per_atom": 35, "magnetic_order": "none"}, "notes_on_the_results": {"notes": ["By Löwdin's projections, Sn's valence shell holds 1.47 s and 3.06 p electrons, of which the p orbital along the axis of Vzz holds 0.90 electrons, and the two across it 1.08 each on average. These counts move charge from anions to cations, so they compare only between sites with like neighbours, and to about 0.03 electron. In our tests an imbalance of under 0.2 electron followed the gradient poorly. In a few test crystals an s electron was worth about +3.6 mm/s of shift, and a p electron −0.4."]}, "run_times": {"this_property": ["r²SCAN single point with electric field gradients (10 atoms, 2,106 k-points): 18 s on 16 vCPUs (AMD EPYC).", "r²SCAN single point with electric field gradients (10 atoms, 980 k-points): 18 s on 4 vCPUs (AMD EPYC).", "r²SCAN single point (10 atoms, 450 k-points): 28 s on 4 vCPUs (AMD EPYC).", "Together these used 7.9 vCPU-minutes."]}}